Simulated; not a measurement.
{"title": "Cl• breaking the Si–Si back bond of (*Si)₂(*SiCl)SiCl, on Si(100)-(2×1), with one Cl on each dimer atom (strained by +2%)", "sort": "a radical's attack on a back bond", "process": "chemical etching, by neutral molecules or atoms in a vacuum, with no ions, light or solvent", "equation": "(*Si)₂(*SiCl)SiCl + Cl(g) → (*Si)(*SiCl)SiCl₂ + *Si•", "notation": "A star marks an atom that is bound to the rest of the solid, a dot a dangling bond, and (g) one molecule or atom in the gas.", "surface": "Si(100)-(2×1), with one Cl on each dimer atom. The slab was stretched by 2% along both directions of its plane, and its held atoms kept their heights.", "molecules": ["Cl, chlorine atom"], "series": [{"series": "A radical breaks one of a surface atom's bonds (the etchant: Cl; the surface: Si(100)-(2×1), with one Cl on each dimer atom; the site: 1; the atom's end groups: Cl; the atom's bonds to the solid: 3; the atom that the radical attacks: the reacting one; the strain, in %: 2; the kind of bond: one to the solid)", "what_changes": "the bond", "here": "to *Si (a back bond)"}, {"series": "A radical breaks one of a surface atom's bonds (the etchant: Cl; the surface: Si(100)-(2×1), with one Cl on each dimer atom; the site: 1; the bond: to *Si (a back bond); the atom's end groups: Cl; the atom's bonds to the solid: 3; the atom that the radical attacks: the reacting one)", "what_changes": "the strain, in %", "here": "2"}, {"series": "A radical breaks one of a surface atom's bonds (the etchant: X; the surface: Si(100)-(2×1), with one X on each dimer atom; the site: 1; the bond: to *Si (a back bond); the atom's end groups: X; the atom's bonds to the solid: 3; the atom that the radical attacks: the reacting one; the strain, in %: 2)", "what_changes": "the halogen X", "here": "Cl"}], "method": {"slab": "The slab was cut from the bulk crystal, with 7 atomic layers and an H-capped back. The lowest 2 layers and their H are held. For this record DFT relaxed all but the 32 held atoms of the slab's 80 (Si₅₆H₁₆Cl₈), in a periodic cell of 11.09 by 11.09 Å at 90° (1.23 nm²) that is 27.5 Å high.", "dft": "Plane-wave PAW DFT, with a cutoff of 510 eV (around which the plane waves fade out), a 2×2 mesh of k-points shifted from Γ by 0.5 and 0.5 of a step, Gaussian smearing of 0.01 eV and a dipole correction. Each gas is one molecule in a box, at the same cutoff. Structures were converged on r²SCAN+rVV10's own forces, to 0.03 eV/Å unless a doubt says otherwise, by our optimiser, in which a learned potential only chooses the next point. Each energy is then a single point with a search for lower electronic states, magnetic ones included. The values in HSE06-D3(BJ), rev-vdW-DF2 and RPBE are such single points on r²SCAN+rVV10's structures, and not those methods' own minima or saddles. RPBE has no dispersion term, so can put a state that dispersion binds, as it does a large adsorbed molecule, far too high.", "search": "Paths were searched with the potential PET-MAD (PET-MAD-S 1.6, learned from r²SCAN without spin), with D3(BJ) added. From 2 choices of reacting atoms it relaxed 99 poses with the bonds half made, tried to climb from 6 of them to saddles, and drove the bonds from 10 other starts, and found 8 paths, repeats included. 4 of the lowest paths were then tried in DFT. The record gives one that runs downhill from the gas if there is one, and otherwise the lowest, preferring those without side reactions. Each saddle has a negative curvature in DFT, and was followed down on both sides. A lower path, or another reaction altogether, may exist. Any barrier between the gas and the path's start wasn't searched for in DFT. Beside those counts, a second search from 25 new starts, with another learned potential, offered DFT two further paths. The path that is given came from it. Paths that begin after some other reaction were refused. The lowest product was also sought by a second search, from new starts.", "clusters": "A value “on a cluster” is the slab's in HSE06-D3(BJ), plus the named method's less HSE06-D3(BJ)'s on H15Cl2Si9, which is cut from each structure around the reacting atoms, with H on its 15 cut bonds. A gas is its own cluster. Those runs are the DFT code's, all-electron and scalar-relativistic, with the functionals in x2c-TZVPPall with added diffuse functions, and with no counterpoise correction. CCSD(T) is on restricted Hartree–Fock orbitals, with a frozen core and frozen natural orbitals, in x2c-TZVPPall, and MP2 adds the step to x2c-QZVPPall with diffuse functions, without extrapolating. Whatever the cluster leaves out, such as most of a molecule's binding by dispersion, stays the hybrid's. As a test of the cut, the change from r²SCAN+rVV10 to HSE06-D3(BJ) in the reaction energy differs by 0.04 eV between cluster and slab, or 3% of that value.", "zero_point_terms": "They are harmonic, from the vibrations of 9 atoms at and around the reacting bonds, with all the others held.", "warnings": "The optimiser's points go through the program's interface for dynamics, which can warn of a trajectory's energy whenever the search jumps to an unrelated structure. A real change of electronic state at a given structure shows against its single point, and is then listed as a doubt."}, "known_errors": ["For five abstractions of H from silanes and germane by H or Br atoms in the gas, whose measured activation energies are 0.03 to 0.22 eV, r²SCAN+rVV10 and HSE06-D3(BJ) gave no barrier, and CCSD(T) on r²SCAN+rVV10's paths was 67% too low, so all missed our mark. The highest step of one atom's removal didn't predict the measured activation energies of eight whole etches of Si and SiO₂, and missed our mark. Three of those, all by halogens or their atoms, had a stage for which no path to a stable product was found, and the other five were off by 0.8 eV on average (about 80%).", "In a random 44 steps with a whole barrier, a harder search from another seed moved that by a mean 0.04 eV (3%), and lowered no highest saddle by over 0.05 eV, but in two it found only a barrier 0.3 or 0.5 eV (5 or 48%) higher. Of eight with a partial or stray path, it lowered one by 1.05 eV (75% of those barriers' mean). Of 11 with no barrier, it gave a saddle in one. ", "Energies are electronic ones, extrapolated to no smearing, with no zero-point, thermal or entropy terms and no spin–orbit coupling. They hold for this slab and coverage, and the slab's size wasn't varied for this case.", "A radical's barrier depends on the side from which it comes, and even a harder search can miss the best side. "], "reacting_bonds": {"mechanism_searched": "The radical binds to the reacting Si atom, and the bond parts. An attack on the bond's other atom is another step.", "site_and_mechanism": "directly", "bonds_to_form": ["Si49–Cl81"], "bonds_to_break": ["Si49–Si48"]}, "outcome": "One saddle was found on the path.", "values": [{"quantity": "barrier", "definition": "The energy of the saddle less that of the path's start.", "eV": {"r²SCAN+rVV10": 0.03, "CCSD(T) on a cluster": 0.07, "HSE06-D3(BJ)": 0.05, "rev-vdW-DF2": 0.02, "RPBE": 0.19, "ωB97M-V on a cluster": 0.05}, "agreement": "The slab's 3 methods with dispersion span 0.03 eV.", "zero_point_term_to_add_eV": {"r²SCAN+rVV10": 0.0}}, {"quantity": "saddle's energy from the gas", "definition": "The energy of the saddle less that of the reactants apart. It's negative where the saddle lies below the gas's level.", "eV": {"r²SCAN+rVV10": -0.27, "CCSD(T) on a cluster": 0.02, "HSE06-D3(BJ)": -0.19, "rev-vdW-DF2": -0.39, "RPBE": 0.08, "ωB97M-V on a cluster": -0.07}, "agreement": "The slab's 3 methods with dispersion agree on the sign, and span 0.20 eV, or 74% of r²SCAN+rVV10's value. RPBE, without dispersion, has the opposite sign to r²SCAN+rVV10.", "zero_point_term_to_add_eV": {"r²SCAN+rVV10": 0.01}}, {"quantity": "reverse barrier", "definition": "The energy of the saddle less that of the path's end.", "eV": {"r²SCAN+rVV10": 1.28, "CCSD(T) on a cluster": 1.33, "HSE06-D3(BJ)": 1.32, "rev-vdW-DF2": 1.14, "RPBE": 0.88, "ωB97M-V on a cluster": 1.42}, "agreement": "The slab's 3 methods with dispersion span 0.18 eV, or 14% of r²SCAN+rVV10's value.", "zero_point_term_to_add_eV": {"r²SCAN+rVV10": -0.02}}, {"quantity": "adsorption energy", "definition": "The energy of the path's start less that of the reactants apart. It's negative where the gas binds, before it reacts. Only places near the reacting sites were searched.", "eV": {"r²SCAN+rVV10": -0.3, "CCSD(T) on a cluster": -0.05, "HSE06-D3(BJ)": -0.23, "rev-vdW-DF2": -0.41, "RPBE": -0.11, "ωB97M-V on a cluster": -0.12}, "agreement": "The slab's 3 methods with dispersion agree on the sign, and span 0.18 eV, or 60% of r²SCAN+rVV10's value. RPBE, without dispersion, has the same sign as r²SCAN+rVV10.", "zero_point_term_to_add_eV": {"r²SCAN+rVV10": 0.01}}, {"quantity": "reaction energy", "definition": "The energy of the path's end less that of the reactants apart. It's negative where the step releases energy. The product is the minimum in which this path ends, and may not be the lowest.", "eV": {"r²SCAN+rVV10": -1.55, "CCSD(T) on a cluster": -1.31, "HSE06-D3(BJ)": -1.51, "rev-vdW-DF2": -1.53, "RPBE": -0.81, "ωB97M-V on a cluster": -1.49}, "agreement": "The slab's 3 methods with dispersion agree on the sign, and span 0.04 eV, or 3% of r²SCAN+rVV10's value. RPBE, without dispersion, has the same sign as r²SCAN+rVV10.", "zero_point_term_to_add_eV": {"r²SCAN+rVV10": 0.03}}], "rate_constants": {"about": "log₁₀ of rates in s⁻¹ over one saddle at one site, by harmonic transition-state theory. Each takes its method's energies, and r²SCAN+rVV10's quantum vibrations of the atoms that the zero-point terms cover, with those under 50 cm⁻¹ raised to that. The spread is that of the methods with dispersion. It isn't the whole error, since tunnelling, other paths, anharmonic motion and the other atoms' entropy are left out. None is given where a barrier is too low for the theory, or from a molecule that the method binds by under 3kT. They haven't been checked against measurements, and aren't rates of growth or etching.", "tables": [{"of": "From the gas over the saddle. It's for a free site and an ideal gas at 1 Torr, and holds while adsorbed molecules mostly desorb again. None is given where they would mostly fill the site.", "rates": [{"celsius": 25, "log10_per_second": {"r²SCAN+rVV10": null, "CCSD(T) on a cluster": 3.5, "HSE06-D3(BJ)": null, "rev-vdW-DF2": null, "RPBE": 2.5, "ωB97M-V on a cluster": 5.0}}, {"celsius": 250, "log10_per_second": {"r²SCAN+rVV10": null, "CCSD(T) on a cluster": 3.7, "HSE06-D3(BJ)": null, "rev-vdW-DF2": null, "RPBE": 3.1, "ωB97M-V on a cluster": 4.6}}, {"celsius": 600, "log10_per_second": {"r²SCAN+rVV10": null, "CCSD(T) on a cluster": 3.9, "HSE06-D3(BJ)": null, "rev-vdW-DF2": null, "RPBE": 3.5, "ωB97M-V on a cluster": 4.4}}]}, {"of": "From the path's start over the saddle. The molecule can desorb instead, so this doesn't rank gases by how readily they react.", "rates": [{"celsius": 25, "log10_per_second": {"r²SCAN+rVV10": null, "CCSD(T) on a cluster": null, "HSE06-D3(BJ)": 11.1, "rev-vdW-DF2": null, "RPBE": 8.8, "ωB97M-V on a cluster": 11.1}}, {"celsius": 250, "log10_per_second": {"r²SCAN+rVV10": null, "CCSD(T) on a cluster": null, "HSE06-D3(BJ)": 11.5, "rev-vdW-DF2": null, "RPBE": null, "ωB97M-V on a cluster": null}}]}, {"of": "Backwards from the path's end over the saddle.", "rates": [{"celsius": 25, "log10_per_second": {"r²SCAN+rVV10": -8.7, "CCSD(T) on a cluster": -9.5, "HSE06-D3(BJ)": -9.4, "rev-vdW-DF2": -6.4, "RPBE": -2.0, "ωB97M-V on a cluster": -11.0}, "spread_in_decades": 4.6}, {"celsius": 250, "log10_per_second": {"r²SCAN+rVV10": 0.6, "CCSD(T) on a cluster": 0.1, "HSE06-D3(BJ)": 0.2, "rev-vdW-DF2": 1.9, "RPBE": 4.4, "ωB97M-V on a cluster": -0.8}, "spread_in_decades": 2.7}, {"celsius": 600, "log10_per_second": {"r²SCAN+rVV10": 5.5, "CCSD(T) on a cluster": 5.2, "HSE06-D3(BJ)": 5.3, "rev-vdW-DF2": 6.3, "RPBE": 7.8, "ωB97M-V on a cluster": 4.7}, "spread_in_decades": 1.6}]}]}, "notes": ["A separate search over sites and conformers found no product of this equation alone that lies more than 0.05 eV below this path's."], "states": {"about": "All of these are r²SCAN+rVV10's, unless a key names another method. An atom's number is its place in the cell, and a bonded neighbour is any atom within about 1.3 times the sum of the covalent radii, which at a saddle can be a mere contact. Energies count from the surface before the step, with any arriving gas far away. An imaginary wavenumber is from DFT's curvature along a direction that the optimiser's model gave, so its size is a lower limit. Bader's charges are left out where their basins were doubtful, and on a slab with covalent bonds between like atoms, where their signs can mislead. Löwdin's are on another scale, and are too positive by the electrons that their orbitals miss, as their mean shows. Atoms' moments are Hirshfeld's. A slab's gap and edges are those of the whole thin slab at its k-points, surface states and underside included, so they aren't the material's own. Those points omit Γ, so they can overstate even the slab's gap, and serve only to compare states. The dipole is the whole cell's, and is positive where its positive end is on top.", "in_order": [{"state": "the surface before the step", "is": "a minimum", "lengths_Å": {"Si49–Si48": 2.38}, "bonded_neighbours_Å": {"Si48": "Si36 2.37, Si56 2.38, Si49 2.38, Si33 2.40", "Si49": "Cl73 2.06, Si48 2.38, Si41 2.38, Si52 2.43"}, "loewdin_charges_e": {"Si48": -0.01, "Si49": 0.37, "mean of all atoms": 0.04}, "gap_eV": {"r²SCAN+rVV10": 1.45, "HSE06-D3(BJ)": 1.9}, "band_edges_from_the_vacuum_eV": {"r²SCAN+rVV10": {"highest_filled": -6.37, "lowest_empty": -4.92}, "HSE06-D3(BJ)": {"highest_filled": -6.71, "lowest_empty": -4.8}}, "dipole_e_Å": -0.67}, {"state": "the arriving gas", "is": "an atom of Cl", "bonded_neighbours_Å": {"Cl81": "none"}, "loewdin_charges_e": {"Cl81": 0.01, "mean of all atoms": 0.01}, "moments_muB": {"molecule": 1.0, "Cl81": 1.0}}, {"state": "the path's start", "is": "a minimum", "energy_eV": -0.3, "lengths_Å": {"Si49–Cl81": 4.27, "Si49–Si48": 2.38}, "bonded_neighbours_Å": {"Si48": "Si36 2.37, Si56 2.38, Si49 2.38, Si33 2.40", "Si49": "Cl73 2.08, Si41 2.38, Si48 2.38, Si52 2.44", "Cl81": "none"}, "loewdin_charges_e": {"Si48": 0.0, "Si49": 0.35, "Cl81": -0.18, "mean of all atoms": 0.04}, "moments_muB": {"cell": 1.0, "Cl81": 0.77, "Cl73": 0.14}, "gap_eV": {"r²SCAN+rVV10": 0.47, "HSE06-D3(BJ)": 1.06}, "dipole_e_Å": -0.96}, {"state": "the saddle", "is": "a saddle", "energy_eV": -0.27, "lengths_Å": {"Si49–Cl81": 3.74, "Si49–Si48": 2.38}, "angles_deg": {"Si48–Si49–Cl81": 148}, "imaginary_wavenumber_per_cm": 33, "bonded_neighbours_Å": {"Si48": "Si36 2.37, Si56 2.38, Si49 2.38, Si33 2.40", "Si49": "Cl73 2.09, Si48 2.38, Si41 2.39, Si52 2.45", "Cl81": "none"}, "loewdin_charges_e": {"Si48": 0.0, "Si49": 0.35, "Cl81": -0.2, "mean of all atoms": 0.04}, "moments_muB": {"cell": 1.0, "Cl81": 0.73, "Cl73": 0.19}, "gap_eV": {"r²SCAN+rVV10": 0.47, "HSE06-D3(BJ)": 1.11}, "dipole_e_Å": -0.87}, {"state": "the path's end", "is": "a minimum", "energy_eV": -1.55, "lengths_Å": {"Si49–Cl81": 2.07, "Si49–Si48": 3.39}, "bonded_neighbours_Å": {"Si48": "Si36 2.33, Si56 2.35, Si33 2.36", "Si49": "Cl81 2.07, Cl73 2.08, Si41 2.40, Si52 2.43", "Cl81": "Si49 2.07"}, "loewdin_charges_e": {"Si48": 0.0, "Si49": 0.61, "Cl81": -0.19, "mean of all atoms": 0.04}, "moments_muB": {"cell": 1.0, "Si48": 0.47}, "gap_eV": {"r²SCAN+rVV10": 0.87, "HSE06-D3(BJ)": 1.19}, "dipole_e_Å": -0.66}]}, "structures": {"about": "Positions in Å of the reacting groups and the atoms that hold them, with the vacuum along +z. The minima and saddles are r²SCAN+rVV10's. The slab is periodic in its plane, so two bonded atoms may be printed a cell apart.", "the path's start": "Si33 0.00 5.55 12.43; Si36 2.77 2.77 12.16; Si41 4.24 6.86 13.65; Si48 1.46 4.07 13.64; Si49 3.31 5.01 14.81; Si52 5.03 3.28 14.83; Si56 0.52 2.24 14.83; Cl73 2.71 5.47 16.75; Cl81 4.53 5.54 18.86", "the saddle": "Si33 0.00 5.55 12.43; Si36 2.77 2.77 12.15; Si41 4.24 6.86 13.68; Si48 1.46 4.07 13.63; Si49 3.31 4.98 14.83; Si52 5.04 3.24 14.84; Si56 0.52 2.24 14.82; Cl73 2.63 5.41 16.75; Cl81 4.97 5.59 18.13", "the path's end": "Si33 -0.03 5.55 12.40; Si36 2.77 2.78 12.15; Si41 4.30 6.87 13.74; Si48 1.33 3.99 13.54; Si49 3.86 5.21 15.43; Si52 5.09 3.19 14.88; Si56 0.47 2.21 14.81; Cl73 1.95 5.36 16.22; Cl81 4.99 5.62 17.11"}, "run_times": ["r²SCAN+rVV10 relaxation, with the learned potential PET-MAD choosing the steps, 8 runs (80 to 81 atoms): 34 to 531 s each on 16 vCPUs (AMD EPYC, Intel Xeon).", "r²SCAN+rVV10 single point, with a search for lower electronic states, 11 runs (80 to 81 atoms): 57 to 239 s each on 16 vCPUs (AMD EPYC, Intel Xeon, Intel Xeon 6975P-C).", "search for the step's paths with the learned potential PET-MAD and D3(BJ) (81 atoms): 1,824 s on 16 vCPUs (AMD EPYC).", "starts for a second search with the learned potential PET-MAD and D3(BJ) (81 atoms): 181 s on 8 vCPUs (AMD EPYC).", "searches for saddles and their ends with a learned potential, and not DFT (81 atoms): 170 s on one shared H100.", "single points on a second search's paths with the learned potential PET-MAD and D3(BJ) (81 atoms): 57 s on 4 vCPUs (AMD EPYC).", "r²SCAN+rVV10 relaxation of a molecule in the DFT code, with the learned potential PET-MAD choosing the steps (1 atoms): 75 s on 8 vCPUs (AMD EPYC).", "r²SCAN+rVV10 single point of a molecule in the DFT code, with a search for lower electronic states (1 atoms): 127 s on 8 vCPUs (AMD EPYC).", "r²SCAN+rVV10 search for saddles and their ends in the DFT code, with the learned potential PET-MAD choosing the steps (81 atoms): 7,849 s on 16 vCPUs (AMD EPYC).", "search for the lowest product with the learned potential PET-MAD and D3(BJ) (81 atoms): 134 s on 16 vCPUs (AMD EPYC).", "first guesses at the step's saddles with the learned potential PET-MAD and D3(BJ) (81 atoms): 162 s on 16 vCPUs (AMD EPYC).", "relaxations with a learned potential, and not DFT (81 atoms): 7 s on one shared H100.", "checks of the proposed structures with the learned potential PET-MAD and D3(BJ) (81 atoms): 23 s on 8 vCPUs (Intel Xeon).", "rev-vdW-DF2 single point of a molecule in the DFT code, with a search for lower electronic states (1 atoms): 102 s on 8 vCPUs (AMD EPYC).", "RPBE single point of a molecule in the DFT code, with a search for lower electronic states (1 atoms): 35 s on 8 vCPUs (AMD EPYC).", "HSE06-D3(BJ) single point of a molecule in the DFT code, with a search for lower electronic states (1 atoms): 33 s on 8 vCPUs (AMD EPYC).", "rev-vdW-DF2 single point, with a search for lower electronic states (80 atoms): 83 s on 16 vCPUs (Intel Xeon).", "RPBE single point, with a search for lower electronic states (80 atoms): 53 s on 16 vCPUs (AMD EPYC 9755).", "HSE06-D3(BJ) single point, with a search for lower electronic states (80 atoms): 15 s on one H100.", "rev-vdW-DF2 single points on 3 structures in the DFT code, with a search for lower electronic states (81 atoms): 375 s on 16 vCPUs (AMD EPYC 9755).", "RPBE single points on 3 structures in the DFT code, with a search for lower electronic states (81 atoms): 238 s on 16 vCPUs (AMD EPYC).", "HSE06-D3(BJ) single points on 3 structures in the DFT code, with a search for lower electronic states (81 atoms): 52 s on one H100.", "r²SCAN+rVV10 force constants by finite differences in the DFT code, 4 runs (80 to 81 atoms): 467 to 1,247 s each on 16 vCPUs (AMD EPYC, Intel Xeon, Intel Xeon 6975P-C).", "r²SCAN+rVV10 force constants by finite differences in the DFT code (1 atoms): 80 s on 8 vCPUs (AMD EPYC).", "single points of a molecule or a capped cluster in HSE06-D3(BJ), ωB97M-V, r²SCAN+rVV10, in a triple-zeta basis, in the DFT code, 5 runs (1 to 26 atoms): 4 to 196 s each on 8 vCPUs (AMD EPYC).", "CCSD(T) of a molecule or a capped cluster in a triple-zeta basis, with MP2 in a quadruple-zeta one, in the DFT code, 4 runs (25 to 26 atoms): 126 to 1,076 s each on 32 vCPUs (AMD EPYC, Intel Xeon).", "CCSD(T) of a molecule or a capped cluster in a triple-zeta basis, with MP2 in a quadruple-zeta one, in the DFT code (1 atoms): 3 s on 8 vCPUs (AMD EPYC)."]}